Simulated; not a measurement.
{"formula": "YFe2", "space_group": "Fd-3m", "property": "relaxed structure and ground state", "method": {"name": "LAK", "program": "VASP 6.6.1", "in_general": "The crystal is relaxed with density functional theory in VASP, a plane-wave PAW code, using LAK, a meta-GGA functional, with spin. DFT starts from a learned potential's guess (PET-MAD or PET-OMat) where that lies near the starting structure, and from the starting structure too where the guess goes far. A few collinear magnetic orders are tried wherever a moment survives, and the relaxation keeps the starting symmetry unless such an order lowers it. All this is at 0 K, for perfectly ordered crystals, without zero-point energy, spin–orbit coupling, a Hubbard U or long-range dispersion forces. VASP gives the energies, forces and stresses, and our own optimiser moves the atoms and the cell, with the stress corrected for the finite cutoff."}, "values": {"volume_Å3_per_atom": 18.34, "density_g_per_cm3": 6.05, "formation_energy_eV_per_atom": 0.088, "band_gap_eV": 0.0, "magnetic_order": "ferrimagnetic", "net_spin_moment_μB_per_formula_unit": 3.74, "largest_atomic_spin_moment_μB": 2.93}, "structure": {"origin_choice": 2, "cell": {"a": 7.607}, "sites": [["Y", "8a", 0.125, 0.125, 0.125], ["Fe", "16d", 0.5, 0.5, 0.5]], "relaxed_in": "LAK", "starting_structure": "a calculated one from the Materials Project", "before_relaxation": {"space_group": "Fd-3m", "origin_choice": 2, "cell": {"a": 7.349}, "sites": [["Y", "8a", 0.125, 0.125, 0.125], ["Fe", "16d", 0.5, 0.5, 0.5]]}}, "notes_on_the_results": {"notes": ["Relaxed YFe₂: space group Fd-3m, 6 atoms in the primitive cell, 18.34 Å³ per atom, 6.05 g/cm³", "Neighbours: Y has 12 Fe at 3.15 Å and 4 Y at 3.29 Å. Fe has 6 Fe at 2.69 Å and 6 Y at 3.15 Å [icosahedron].", "Formation energy: 0.088 eV per atom, from hcp Y (space group P6_3/mmc, ferromagnetic in LAK, unlike the real metal) and ferromagnetic bcc Fe (space group Im-3m).", "Magnetism: ferrimagnetic, with a net moment of 3.74 μB per formula unit (μ₀M = 0.792 T). The moments within atomic spheres, whose radii are about 0.4 of each atom's shortest bond and so grow with it, are Y −0.71, Fe 2.93 μB.", "This is the lowest state found from seven collinear starts. On the structure relaxed from parallel spins, rougher runs with fewer k-points give the states these energies in meV per Fe, by the share of Fe–Fe pairs that are opposed: parallel on Fe with Y opposed, 0; 1/4 at 2.70 Å and half at 4.68 Å, +162; 1/3 at 2.70 Å and 2/3 at 4.68 Å, +225; 2/3 at 2.70 Å and 1/3 at 4.68 Å, +386. With each relaxed and with the full k-points, the best other state whose large spins aren't parallel lies 116 meV per Fe higher. The list leaves out further states, from +431 up.", "Band gap (LAK): none, so it is a metal. The density of states at the Fermi level, averaged over about 0.1 eV, is 0.97 per eV per atom. Its spin polarisation is 71%, in favour of the minority spin."]}, "run_times": {"this_calculation": ["VASP, LAK single point, 9 runs: from 2.4 min (6 atoms, 4×4×4 k-mesh, spin-polarised, light settings) to 33 min (12 atoms, 108 k-points, spin-polarised, light settings) on 4 vCPUs (AMD EPYC), summing to 1.9 h.", "VASP, LAK single point (12 atoms, 242 k-points, spin-polarised): 28 min on 16 vCPUs (AMD EPYC).", "The learned potential PET-OMat, finite-difference Hessian to precondition DFT's relaxation, 4 runs: from 9 s (6 atoms) to 12 s (12 atoms) on 4 vCPUs (AMD EPYC), summing to 43 s.", "VASP, LAK relaxation, 4 runs (spin-polarised): from 9.8 min (6 atoms, 432 k-points, 3 steps) to 88 min (12 atoms, 96 k-points, 6 steps) on 16 vCPUs, summing to 2.7 h.", "VASP, LAK single point with band energies (6 atoms, 432 k-points, bands at 54 k-points, spin-polarised): 7.7 min on 16 vCPUs (AMD EPYC).", "Together these used 61 vCPU-hours."]}}